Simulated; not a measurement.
{"material": "amorphous Zn₅₈In₁₈W₁₃Zr₁₁ oxide", "family": "amorphous oxide semiconductors", "design": {"base": "Zn", "second": "W", "second_percent": 13, "third": "In", "third_percent": 18, "fourth": "Zr", "fourth_percent": 11}, "nominal_atomic_percent": {"In": 7.32, "O": 59.35, "W": 5.28, "Zn": 23.58, "Zr": 4.47}, "method": "One cell of this glass, which learned potentials quenched from the melt and DFT then relaxed. One cell's values scatter about the glass's. Springs kept the hot anions from pairing. So fast a quench leaves more disorder than a real glass has, and the composition may really crystallise or unmix. VASP then calculated the cells in r²SCAN+rVV10 at one k-point, without spin. A cell counts as relaxed if no force is over 0.15 eV/Å. A learned potential proposes how the ions follow a strain or a field, and directions in which it slides are pinned. That can leave one cell's modulus a fifth too high. The moduli are Voigt's averages, an upper bound. Neighbours are counted within 1.32 times the cation's usual distance to its three nearest anions, and their means are over the cations. The mean bond length averages each kind of bond's median. The formation energy is from the elements' crystals and molecules, whose runs had their own cutoff and k-meshes, with no correction. The electrons' responses are plain r²SCAN's. ε∞ is from our DFT code, by perturbation theory on a 3×3×3 mesh, with the cells as VASP had relaxed them. The ions' part of κ is VASP's, with Born charges from a finite field at one k-point. The spectrum is VASP's, of independent electrons on a 3×3×3 mesh, with the empty bands raised by HSE06's shift. Tauc's line is fitted where α is 30,000 to 200,000 per cm, and no gap is given where it ends well below the cells' lowest transitions. The index is at 633 nm, from our DFT code's ε∞, with that spectrum's dispersion.", "check_against_measurements": {"summary": "Against measurements on dense films and bulk glasses of oxides and oxynitrides, this method's mean error, and its root-mean-square error in a change, were: density 1% low and 5% (45 cases); Young's modulus 18% low and 21% (29 cases); index 1% high and 3% (34 cases); dielectric constant κ 3% low and 37% (76 cases); Tauc gap 13% low and 23% (31 cases, and 1 with no value). Over amorphous materials of all sorts, they were 1% high and 2% for 50 bond lengths, and 1% high and 13% for 53 coordination numbers. No formation energy or thermal conductivity was compared. Those cases had ε∞ from VASP's finite field at one k-point, so the index and κ with our DFT code's ε∞ haven't been compared with measurements.", "properties": {"density": {"bar": "met", "least_change_taken_as_resolved": "12%"}, "Young's modulus": {"bar": "missed, with an error in a change of 21% (23% among films), against a bar of 11% and 64% for predicting no change", "least_change_taken_as_resolved": "26%"}, "refractive index": {"bar": "missed, with an error in a change of 4.1% among films, against a bar of 3.5% and 19% for predicting no change", "least_change_taken_as_resolved": "7%"}, "dielectric constant κ": {"bar": "missed, with an error in a change of 37% (45% among films), against a bar of 15% and 90% for predicting no change", "least_change_taken_as_resolved": "57%"}, "mean bond length": {"bar": "missed, with an error in a change of 2.7% among films, against a bar of 2% and 22% for predicting no change", "least_change_taken_as_resolved": "4%"}, "mean coordination number": {"bar": "missed, with an error in a change of 13% (15% among films), against a bar of 10% and 69% for predicting no change", "least_change_taken_as_resolved": "17%"}}}, "atoms_in_the_cell": {"In": 8, "O": 59, "W": 5, "Zn": 24, "Zr": 4}, "density_g_per_cm3": 6.337, "youngs_modulus_gpa": 106.862, "mean_coordination": 5.0, "mean_bond_length_angstrom": 2.035, "formation_energy_ev_per_atom": -2.007, "static_dielectric_constant": 17.015, "refractive_index": 2.133, "bulk_modulus_gpa": 106.336, "shear_modulus_gpa": 40.098, "electronic_dielectric_constant": 4.348, "hse06_gap_between_levels_at_gamma_ev": 3.291, "failures": [], "structure_from_the_learned_potential": {"cubic_cell_side_angstrom": 10.805, "positions_angstrom": {"In": [[8.361, 0.181, 2.764], [10.657, 4.864, 4.635], [5.872, 1.487, 8.605], [2.97, 8.458, 3.012], [8.19, 9.83, 6.495], [9.658, 1.815, 5.041], [6.126, 8.876, 1.227], [4.52, 0.828, 3.103]], "O": [[6.896, 3.855, 5.02], [9.249, 7.677, 6.112], [4.67, 1.418, 5.303], [7.653, 8.798, 10.613], [1.912, 7.332, 1.399], [10.041, 10.756, 6.079], [4.672, 7.444, 1.788], [7.48, 7.655, 2.297], [10.428, 6.535, 8.777], [9.896, 5.29, 1.056], [4.133, 5.729, 7.143], [1.33, 6.263, 6.35], [10.412, 0.624, 3.367], [3.132, 7.418, 9.646], [2.65, 10.748, 6.003], [8.625, 9.046, 8.382], [8.05, 2.522, 1.742], [10.178, 3.406, 9.284], [4.683, 5.007, 9.881], [7.773, 5.85, 10.111], [1.383, 1.734, 7.511], [6.42, 3.41, 7.729], [8.638, 9.472, 4.192], [3.468, 4.266, 1.285], [4.028, 6.913, 4.52], [2.62, 1.782, 3.402], [4.734, 9.518, 10.575], [9.181, 3.65, 3.702], [5.595, 8.02, 8.534], [6.369, 8.894, 5.925], [5.331, 2.433, 10.767], [5.593, 2.631, 2.881], [10.546, 8.779, 10.544], [1.555, 5.13, 3.477], [3.293, 3.721, 5.651], [10.122, 0.309, 9.11], [6.308, 0.054, 1.94], [2.217, 4.338, 9.634], [7.562, 0.963, 9.663], [9.886, 6.521, 3.547], [6.67, 0.494, 6.832], [0.613, 2.95, 5.315], [2.614, 1.962, 10.591], [0.661, 8.672, 7.328], [9.074, 10.784, 0.848], [6.861, 5.003, 2.434], [9.868, 5.135, 6.554], [3.828, 8.521, 6.941], [2.27, 10.121, 1.739], [2.34, 9.886, 9.268], [4.421, 9.765, 3.964], [7.018, 6.091, 7.466], [6.695, 6.481, 4.805], [4.025, 2.586, 8.515], [4.496, 10.697, 8.17], [7.691, 1.516, 4.222], [1.319, 8.553, 4.335], [0.691, 2.667, 1.488], [8.96, 2.603, 6.891]], "W": [[3.797, 3.411, 10.469], [10.669, 7.036, 7.103], [4.047, 8.945, 9.045], [9.193, 9.819, 10.109], [7.165, 3.408, 3.247]], "Zn": [[0.889, 3.004, 10.379], [6.397, 4.982, 9.019], [0.463, 6.323, 2.105], [0.52, 10.716, 7.583], [7.487, 7.507, 8.969], [7.961, 4.469, 6.702], [9.81, 3.459, 1.807], [2.996, 5.754, 8.63], [1.193, 0.832, 2.193], [3.468, 6.352, 0.657], [6.514, 2.084, 5.779], [2.178, 8.79, 6.001], [2.845, 5.531, 5.109], [0.039, 3.299, 7.361], [2.16, 3.535, 2.583], [8.078, 6.145, 1.214], [4.568, 3.831, 7.074], [9.622, 5.16, 9.905], [6.898, 1.441, 0.601], [5.489, 6.441, 3.253], [8.968, 1.912, 8.722], [10.713, 9.782, 4.417], [2.728, 1.011, 8.778], [1.65, 9.049, 0.229]], "Zr": [[8.285, 7.487, 4.151], [2.453, 1.93, 5.554], [5.481, 7.07, 6.417], [4.792, 10.281, 6.041]]}}, "structure_relaxed_by_dft": {"cubic_cell_side_angstrom": 10.731, "positions_angstrom": {"In": [[8.251, 0.135, 2.742], [10.512, 4.821, 4.533], [5.809, 1.481, 8.543], [3.02, 8.331, 3.001], [8.185, 9.761, 6.448], [9.62, 1.78, 4.967], [6.096, 8.737, 1.147], [4.248, 0.649, 2.603]], "O": [[6.76, 3.808, 4.995], [9.233, 7.617, 6.07], [4.586, 1.533, 5.657], [7.658, 8.731, 10.529], [1.933, 7.362, 1.334], [10.047, 10.688, 6.039], [4.625, 7.349, 1.76], [7.383, 7.565, 2.306], [10.199, 6.565, 8.804], [9.818, 5.26, 1.065], [4.266, 5.658, 7.251], [1.487, 6.161, 6.655], [10.335, 0.567, 3.301], [3.03, 7.379, 9.399], [2.589, 10.631, 5.915], [8.658, 8.99, 8.325], [7.929, 2.479, 1.736], [10.123, 3.399, 9.188], [4.696, 5.062, 10.077], [7.652, 5.773, 10.086], [1.42, 1.778, 7.448], [6.413, 3.391, 7.724], [8.607, 9.405, 4.175], [3.478, 4.057, 1.427], [4.003, 6.894, 4.503], [2.59, 1.752, 3.405], [4.635, 9.403, 10.517], [9.027, 3.607, 3.685], [5.61, 7.996, 8.488], [6.379, 8.81, 5.81], [5.296, 2.343, 10.709], [5.453, 2.429, 2.935], [10.536, 8.803, 10.561], [1.513, 5.182, 3.444], [3.216, 3.787, 5.59], [10.119, 0.349, 9.041], [6.225, 10.719, 1.835], [2.235, 4.42, 9.664], [7.545, 0.909, 9.517], [9.779, 6.502, 3.498], [6.661, 0.435, 6.807], [0.616, 2.955, 5.21], [2.569, 1.975, 10.574], [0.701, 8.59, 7.288], [8.969, 0.056, 0.832], [6.68, 4.886, 2.395], [9.89, 5.134, 6.51], [3.841, 8.466, 6.855], [2.497, 10.191, 1.747], [2.294, 9.879, 9.178], [4.406, 9.776, 3.915], [7.068, 6.079, 7.42], [6.635, 6.35, 4.787], [4.007, 2.656, 8.516], [4.452, 10.628, 8.102], [7.626, 1.454, 4.207], [1.321, 8.404, 4.254], [0.638, 2.679, 1.511], [8.908, 2.624, 6.783]], "W": [[3.809, 3.433, 10.481], [10.595, 6.967, 7.137], [4.027, 8.889, 8.911], [9.178, 9.802, 10.032], [6.984, 3.293, 3.235]], "Zn": [[0.892, 3.048, 10.334], [6.251, 4.999, 8.932], [0.454, 6.361, 2.046], [0.632, 10.625, 7.54], [7.521, 7.437, 8.921], [7.909, 4.437, 6.658], [9.662, 3.425, 1.791], [2.685, 5.723, 8.315], [1.162, 0.866, 2.173], [3.488, 6.412, 0.429], [6.528, 2.051, 5.806], [2.173, 8.688, 5.93], [2.765, 5.543, 5.03], [0.091, 3.302, 7.272], [2.081, 3.515, 2.657], [7.976, 6.038, 1.252], [4.544, 3.757, 6.967], [9.47, 5.077, 9.859], [6.909, 1.363, 0.533], [5.438, 6.305, 3.213], [8.916, 1.913, 8.599], [10.669, 9.675, 4.38], [2.716, 1.083, 8.782], [1.739, 9.072, 0.204]], "Zr": [[8.181, 7.438, 4.165], [2.48, 1.921, 5.521], [5.479, 7.01, 6.389], [4.771, 10.244, 5.927]]}}, "run_times": ["r²SCAN response to a field in our DFT code, 4 runs (97 to 103 atoms): 29 to 36 s each on one H100."]}